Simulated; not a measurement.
{"material": "amorphous Si₄₂N₃₁H₂₇ at 2.491 g/cm³", "family": "covalent amorphous films", "design": {"base": "Si", "second": "N", "second_percent": 31, "third": "H", "third_percent": 27, "fourth": null, "fourth_percent": 0, "packing": 98}, "nominal_atomic_percent": {"H": 27.0, "N": 31.0, "Si": 42.0}, "method": "One cell of this glass, which learned potentials quenched from the melt and DFT then relaxed. One cell's values scatter about the glass's. Springs hindered gas molecules from forming while it was hot, and where there is Si they also hinder any O from bonding to C or H. The density is an input. So fast a quench leaves far more dangling bonds than a real film has, and the composition may really crystallise or unmix. VASP then calculated the cells in r²SCAN+rVV10 at one k-point, without spin. A cell counts as relaxed if no force is over 0.15 eV/Å. A learned potential proposes how the ions follow a strain or a field, and directions in which it slides are pinned. That can leave one cell's modulus a fifth too high. The moduli are Voigt's averages, an upper bound. Neighbours are counted within 0.4 Å of the sum of their covalent radii but not across four-membered rings, and their means are over the atoms other than hydrogen. The mean bond length averages each kind of bond's median, and leaves out bonds to hydrogen. The formation energy is from the elements' crystals and molecules, whose runs had their own cutoff and k-meshes, with no correction. The electrons' responses are plain r²SCAN's. The spectrum is of independent electrons on a finer mesh, with the empty bands raised by HSE06's shift. The index is at 633 nm, from ε∞ in a finite field, with that spectrum's dispersion. A defect's absorption can pull a cell's index below √ε∞.", "check_against_measurements": {"summary": "Against measurements on deposited films, at their measured densities, this method's mean error, and its root-mean-square error in a change, were: Young's modulus 15% high and 31% (9 cases, and 4 with no value); index 31% high and 76% (10 cases, and 7 with no value); dielectric constant κ 4% low and 23% (13 cases, and 1 with no value). Over amorphous materials of all sorts, they were 1% high and 2% for 50 bond lengths, and 1% high and 13% for 53 coordination numbers. The index did no better than predicting no change. No formation energy or thermal conductivity was compared.", "properties": {"Young's modulus": {"bar": "missed, with an error in a change of 31%, against a bar of 22% and 143% for predicting no change", "least_change_taken_as_resolved": "37%"}, "dielectric constant κ": {"bar": "missed, with an error in a change of 23%, against a bar of 15% and 40% for predicting no change", "least_change_taken_as_resolved": "27%"}, "mean bond length": {"bar": "missed, with an error in a change of 2.7% among films, against a bar of 2% and 22% for predicting no change", "least_change_taken_as_resolved": "4%"}, "mean coordination number": {"bar": "missed, with an error in a change of 13% (15% among films), against a bar of 10% and 69% for predicting no change", "least_change_taken_as_resolved": "17%"}}, "failed": {"refractive index": "an error in a change of 76%, against a bar of 3.5% and 18% for predicting no change"}}, "atoms_in_the_cell": {"H": 34, "N": 38, "Si": 52}, "density_g_per_cm3": 2.491, "youngs_modulus_gpa": 133.07, "mean_coordination": 3.578, "mean_bond_length_angstrom": 1.879, "formation_energy_ev_per_atom": -0.521, "pressure_gpa": 4.736, "bulk_modulus_gpa": 103.49, "shear_modulus_gpa": 51.75, "failures": [], "structure_from_the_learned_potential": {"cubic_cell_side_angstrom": 11.055, "positions_angstrom": {"H": [[2.85, 7.534, 8.141], [3.934, 9.257, 8.684], [1.186, 6.882, 4.889], [5.073, 7.534, 9.376], [7.744, 2.456, 4.015], [1.019, 5.209, 5.192], [0.645, 3.915, 0.879], [10.828, 10.705, 7.997], [4.85, 4.292, 7.693], [10.124, 6.408, 8.611], [6.76, 4.24, 2.812], [2.549, 4.068, 5.144], [0.415, 3.048, 4.62], [11.047, 5.351, 10.197], [0.948, 8.498, 7.457], [0.645, 3.495, 10.1], [6.914, 5.023, 0.865], [1.965, 0.906, 3.255], [9.065, 0.932, 3.119], [5.054, 0.271, 4.022], [5.866, 2.285, 3.741], [4.071, 9.355, 11.05], [7.249, 8.316, 1.156], [1.765, 9.811, 1.522], [0.998, 6.921, 9.619], [10.158, 2.099, 8.449], [4.844, 7.894, 7.242], [0.63, 1.619, 9.488], [6.429, 6.125, 7.874], [2.042, 1.865, 5.404], [1.165, 6.227, 7.043], [1.407, 5.367, 2.647], [0.064, 1.302, 3.322], [10.617, 4.208, 2.61]], "N": [[5.16, 5.033, 10.106], [7.615, 4.078, 6.897], [5.418, 1.873, 6.397], [2.893, 1.316, 5.402], [2.713, 3.136, 2.314], [1.434, 7.867, 4.871], [8.626, 1.841, 10.893], [5.471, 5.416, 5.567], [8.96, 4.124, 9.367], [7.871, 6.718, 5.83], [5.498, 9.492, 2.518], [3.258, 3.78, 5.806], [3.926, 0.641, 1.727], [6.433, 9.059, 5.585], [10.014, 8.4, 5.866], [4.167, 7.625, 4.743], [1.149, 1.2, 0.938], [5.044, 7.114, 0.926], [9.498, 6.249, 7.826], [5.203, 0.983, 10.216], [6.72, 0.645, 1.401], [3.144, 2.842, 9.763], [6.459, 7.052, 3.416], [2.924, 9.903, 3.795], [10.377, 3.864, 6.747], [0.96, 10.433, 5.745], [7.55, 10.515, 10.019], [2.593, 0.093, 9.813], [4.967, 2.731, 3.849], [2.906, 5.247, 0.573], [3.893, 10.157, 6.297], [7.17, 1.95, 8.584], [8.102, 8.746, 7.87], [5.982, 10.634, 7.837], [4.313, 5.334, 2.931], [2.377, 5.027, 8.937], [5.214, 3.054, 1.12], [2.701, 7.533, 2.342]], "Si": [[7.908, 7.279, 10.877], [6.191, 4.011, 0.046], [1.066, 0.558, 10.398], [7.232, 9.912, 6.889], [2.441, 1.471, 2.022], [10.75, 1.106, 1.911], [4.13, 4.998, 6.605], [8.551, 0.678, 6.175], [3.519, 4.55, 10.138], [7.048, 2.391, 6.921], [4.364, 3.622, 2.551], [7.348, 7.875, 4.648], [7.801, 2.919, 9.837], [1.798, 4.398, 1.613], [4.206, 2.441, 5.326], [6.481, 0.468, 9.18], [2.497, 6.191, 7.675], [3.745, 1.279, 9.302], [9.316, 6.315, 1.35], [2.801, 8.195, 3.913], [5.237, 1.331, 0.841], [6.931, 10.47, 2.551], [4.793, 8.68, 6.008], [9.762, 10.14, 1.256], [3.701, 6.329, 1.633], [9.889, 4.65, 10.775], [1.657, 3.435, 9.007], [9.334, 2.786, 1.126], [0.155, 2.52, 7.486], [8.499, 9.162, 9.498], [0.603, 8.767, 6.054], [4.277, 10.587, 3.001], [6.823, 5.57, 6.559], [6.022, 7.967, 2.023], [5.669, 6.666, 10.408], [10.906, 0.374, 6.686], [8.558, 10.959, 4.06], [8.931, 7.546, 6.904], [8.064, 0.32, 0.352], [9.401, 8.793, 4.261], [7.991, 3.457, 2.947], [2.605, 10.714, 5.297], [4.622, 0.445, 7.2], [5.093, 6.264, 4.158], [9.116, 4.555, 7.704], [10.35, 8.168, 2.27], [3.159, 9.512, 9.896], [1.441, 8.363, 1.47], [9.574, 5.0, 3.362], [1.258, 8.217, 10.26], [10.887, 4.313, 5.16], [10.649, 9.802, 10.166]]}}, "structure_relaxed_by_dft": {"cubic_cell_side_angstrom": 11.055, "positions_angstrom": {"H": [[3.274, 7.303, 8.626], [3.002, 9.285, 8.11], [1.283, 6.82, 5.146], [5.568, 7.582, 9.408], [7.949, 2.653, 4.067], [1.091, 5.324, 5.51], [0.678, 3.863, 0.874], [10.871, 10.689, 7.921], [4.91, 4.308, 7.722], [10.296, 6.207, 8.475], [6.753, 4.413, 2.96], [2.479, 4.006, 5.31], [0.698, 3.251, 4.552], [10.857, 5.297, 10.324], [0.987, 8.592, 7.501], [0.582, 3.461, 10.059], [6.885, 4.955, 0.92], [1.744, 0.831, 3.13], [9.156, 0.87, 3.237], [5.43, 0.477, 3.986], [5.989, 2.48, 3.853], [4.274, 9.071, 10.121], [7.367, 8.465, 1.434], [3.149, 9.352, 1.088], [0.749, 7.102, 9.472], [10.18, 1.991, 8.383], [4.635, 7.958, 7.182], [0.737, 1.592, 9.325], [6.489, 6.024, 7.921], [2.01, 1.893, 5.03], [1.383, 6.58, 7.23], [1.381, 5.25, 2.74], [0.028, 1.855, 3.142], [10.602, 4.234, 2.529]], "N": [[5.163, 5.092, 10.158], [7.582, 3.969, 6.784], [5.374, 1.793, 6.388], [2.857, 1.341, 5.138], [2.741, 3.134, 2.385], [1.4, 7.814, 4.955], [8.407, 1.855, 10.984], [5.446, 5.48, 5.596], [8.916, 3.915, 9.176], [7.907, 6.652, 5.886], [5.341, 9.502, 2.537], [3.281, 3.755, 5.876], [3.856, 0.675, 1.738], [6.436, 8.972, 5.644], [9.99, 8.454, 5.993], [4.111, 7.625, 4.651], [1.169, 1.381, 0.827], [5.081, 7.19, 0.961], [9.575, 6.112, 7.762], [5.199, 0.945, 10.268], [6.603, 0.64, 1.584], [3.151, 2.804, 9.754], [6.481, 7.083, 3.454], [2.758, 9.816, 3.61], [10.381, 3.741, 6.623], [0.964, 10.44, 5.655], [7.488, 10.407, 10.17], [2.611, 0.042, 9.873], [5.033, 2.8, 3.89], [2.924, 5.209, 0.609], [3.92, 10.227, 6.075], [7.099, 1.816, 8.565], [8.102, 8.66, 7.98], [5.912, 10.506, 7.896], [4.388, 5.333, 2.909], [2.341, 4.978, 8.998], [5.188, 3.059, 1.11], [2.535, 7.303, 2.359]], "Si": [[8.288, 6.895, 10.843], [6.17, 3.998, 0.031], [1.082, 0.595, 10.358], [7.213, 9.81, 6.976], [2.396, 1.506, 2.025], [10.74, 1.507, 1.742], [4.146, 4.991, 6.645], [8.525, 0.583, 6.187], [3.531, 4.523, 10.17], [7.021, 2.273, 6.894], [4.396, 3.627, 2.572], [7.381, 7.804, 4.717], [7.713, 2.833, 9.764], [1.798, 4.364, 1.649], [4.19, 2.416, 5.303], [6.447, 0.341, 9.247], [2.646, 6.207, 7.87], [3.754, 1.227, 9.348], [9.763, 6.882, 1.786], [2.671, 8.113, 3.87], [5.198, 1.334, 0.889], [6.327, 10.837, 3.062], [4.74, 8.688, 5.908], [9.844, 10.481, 1.312], [3.751, 6.314, 1.628], [9.453, 4.88, 10.531], [1.633, 3.388, 9.022], [9.138, 3.021, 1.051], [0.186, 2.465, 7.442], [8.511, 9.074, 9.623], [0.607, 8.8, 6.097], [3.75, 10.072, 2.211], [6.822, 5.507, 6.571], [6.094, 8.06, 2.063], [5.851, 6.667, 10.535], [10.925, 0.368, 6.614], [8.409, 10.938, 4.05], [8.954, 7.481, 6.986], [7.923, 0.301, 0.532], [9.35, 8.877, 4.414], [8.029, 3.695, 3.005], [2.596, 10.732, 5.075], [4.619, 0.371, 7.182], [5.099, 6.286, 4.148], [9.108, 4.421, 7.56], [10.675, 8.879, 2.627], [2.954, 9.426, 9.57], [1.024, 7.488, 1.483], [9.749, 5.141, 3.372], [1.137, 8.214, 10.376], [11.036, 4.4, 5.173], [10.615, 9.886, 10.263]]}}, "run_times": ["melt and quenches on learned NEPs in LAMMPS, and an anneal on PET-MAD-S 1.6, 6 runs (121 to 124 atoms): 4,716 to 7,379 s each on 4 vCPUs (AMD EPYC, Intel Xeon).", "r²SCAN+rVV10 relaxation in VASP, 6 runs (121 to 124 atoms): 404 to 2,186 s each on 16 vCPUs (AMD EPYC, Intel Xeon).", "r²SCAN response to a field in VASP, 4 runs (121 to 124 atoms): 676 to 1,806 s each on 16 vCPUs (AMD EPYC, Intel Xeon).", "r²SCAN+rVV10 force constants in VASP, 4 runs (121 to 124 atoms): 605 to 809 s each on 16 vCPUs (AMD EPYC, Intel Xeon).", "r²SCAN+rVV10 elastic constants in VASP, 6 runs (121 to 124 atoms): 764 to 1,404 s each on 16 vCPUs (AMD EPYC, Intel Xeon).", "HSE06 levels in VASP, 4 runs (121 to 124 atoms): 93 to 144 s each on 16 vCPUs (AMD EPYC, Intel Xeon).", "r²SCAN optical spectrum in VASP, 4 runs (121 to 124 atoms): 407 to 695 s each on 16 vCPUs (AMD EPYC)."]}